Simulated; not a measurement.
{"formula": "MgNi3C", "space_group": "Pm-3m", "property": "relaxed structure and ground state", "method": {"name": "r²SCAN+D3", "program": "dft", "in_general": "The crystal is relaxed with density functional theory in a plane-wave PAW code, using r²SCAN+D3, with spin. That is r²SCAN, a meta-GGA functional, with the D3(BJ) correction for dispersion forces. DFT starts from a learned potential's guess (PET-MAD or PET-OMat) where that lies near the starting structure, and from the starting structure too where the guess goes far. A few collinear magnetic orders are tried wherever a moment survives, and the relaxation keeps the starting symmetry unless such an order lowers it. All this is at 0 K, for perfectly ordered crystals, without zero-point energy, spin–orbit coupling or a Hubbard U. D3 adds an attraction between pairs of atoms, whose strength goes by their elements and their numbers of neighbours. It is used with Becke–Johnson damping and without its three-body term. D4 has one, but its pair terms differ too, since they depend on charges and have other fitted numbers. In the binding between layers, chains or molecules, that difference outweighed the triples in about half of 38 crystals that we compared. For some elements the pairs' strength can change abruptly with the number of neighbours, which put steps of up to 75 meV per atom in the energies of their measured crystals as we scaled the cells. Such steps turned up with Cr, Mn, Fe, Co, Ni, Ge, Mo, Tc, Ru, Pd, In, Sn, W, Re, Tl and Pb, though seldom with some of them.", "caveats": ["In our tests, without D3, r²SCAN made most magnetic metals' net moments too large, a few by over half. A weak moment can be several times too large, and even a large one may not be real."]}, "notes": ["In our tests, without D3, r²SCAN made most magnetic metals' net moments too large, a few by over half. A weak moment can be several times too large, and even a large one may not be real.", "The dispersion term of r²SCAN+D3 can change abruptly with an atom's number of neighbours. As we scaled measured crystals' cells, this put steps of up to 15 meV per atom in the energies of some with Ni. We didn't check this crystal or its elements' references for such a step. One could make its cell and energy wrong."], "caution": "Some of these results are doubtful; see the notes after them.", "values": {"volume_Å3_per_atom": 10.68, "density_g_per_cm3": 6.61, "formation_energy_eV_per_atom": -0.115, "band_gap_eV": 0.0, "magnetic_order": "ferromagnetic", "net_spin_moment_μB_per_formula_unit": 0.57, "largest_atomic_spin_moment_μB": 0.17}, "structure": {"cell": {"a": 3.765}, "sites": [["Mg", "1a", 0, 0, 0], ["Ni", "3c", 0, 0.5, 0.5], ["C", "1b", 0.5, 0.5, 0.5]], "relaxed_in": "r²SCAN+D3", "starting_structure": "a calculated one from the Materials Project", "before_relaxation": {"space_group": "Pm-3m", "cell": {"a": 3.784}, "sites": [["Mg", "1a", 0, 0, 0], ["Ni", "3c", 0, 0.5, 0.5], ["C", "1b", 0.5, 0.5, 0.5]]}}, "notes_on_the_results": {"notes": ["Relaxed MgNi₃C: space group Pm-3m, 5 atoms in the primitive cell, 10.68 Å³ per atom, 6.61 g/cm³", "Neighbours: Mg has 12 Ni at 2.66 Å [cuboctahedron]. Ni has 2 C at 1.88 Å (180° apart), 4 Mg at 2.66 Å and 8 Ni at 2.66 Å. C has 6 Ni at 1.88 Å [CNi₆ octahedron]. The shortest Mg–Mg distance is 3.77 Å.", "Formation energy: −0.115 eV per atom, from hcp Mg (space group P6_3/mmc), ferromagnetic fcc Ni (space group Fm-3m) and graphite (space group P6_3/mmc).", "Magnetism: undecided, since the lowest states are too close to rank with confidence. One has no moments, and the results here are for another, which is ferromagnetic, with a net moment of 0.57 μB per formula unit (μ₀M = 0.125 T). The moments within atomic spheres, whose radii are about 0.4 of each atom's shortest bond and so grow with it, are Ni 0.17, C 0.04 μB. DFT often gives a metal weak moments that the real one lacks, so these may not be real.", "This is the lowest state found from seven collinear starts. On the structure relaxed from parallel spins, rougher runs with fewer k-points give the states these energies in meV per Ni: parallel, 0; no moments, +1.4. With the full k-points, and relaxed only where that promised a gain, the best other state lies 2.0 meV per Ni higher.", "Band gap (r²SCAN+D3): none, so it is a metal. The density of states at the Fermi level, averaged over about 0.1 eV, is 0.95 per eV per atom. Its spin polarisation is 67%, in favour of the minority spin."]}, "run_times": {"this_calculation": ["r²SCAN+D3 single point, 11 runs: from 4 s (5 atoms, 686 k-points, light settings) to 21 s (10 atoms, 432 k-points, spin-polarised, light settings) on 4 vCPUs, summing to 1.8 min.", "r²SCAN+D3 relaxation (5 atoms, 686 k-points, spin-polarised, 5 steps): 7 s on 4 vCPUs (AMD EPYC).", "r²SCAN+D3 single point with band energies (5 atoms, 13×13×13 k-mesh, bands at 146 k-points, spin-polarised): 11 s on 4 vCPUs (AMD EPYC).", "s-dftd3, D3 dispersion energies at several volumes (5 atoms): 1 s on 4 vCPUs (AMD EPYC).", "Together these used 8.6 vCPU-minutes."]}}